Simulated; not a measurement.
{"formula": "PdZn3", "space_group": "I4/mmm", "property": "plasma frequency and Fermi velocity", "method": {"name": "r²SCAN", "program": "The DFT code and BoltzTraP2 26.3.1", "known_error": "In our tests on 28 metals, its plasma frequencies missed the measured ones by 13% in the median and were mostly too high, most of all in the magnets Fe and FeSn, at 1.7 and 2.6 times the measured."}, "notes": ["BoltzTraP2 interpolated the bands from 1066 irreducible k-points. The sums over the Fermi surface are at 300 K, without spin–orbit coupling. The plasma frequency is Drude's, unscreened. All electrons are taken to have one mean free path λ, which isn't calculated. Correlations that make electrons heavier are left out."], "caution": "The crystal's structure or ground state is in some doubt; see the notes after the results.", "structure": {"cell": {"a": 3.8, "c": 15.356}, "sites": [["Pd", "4e", 0, 0, 0.1235], ["Zn", "4c", 0, 0.5, 0], ["Zn", "4d", 0, 0.5, 0.25], ["Zn", "4e", 0, 0, 0.3746]], "relaxed_in": "r²SCAN", "starting_structure": "a calculated one from the Alexandria database"}, "values": {"plasma_frequency_eV": 7.74, "rms_fermi_velocity_1e5_m_per_s": 10.6, "resistivity_times_mean_free_path_1e-16_ohm_m2": 9.04, "lowest_plasma_frequency_eV": 7.18, "highest_plasma_frequency_eV": 8.0, "resistivity_times_mean_free_path_along_best_axis_1e-16_ohm_m2": 8.76, "resistivity_times_mean_free_path_along_worst_axis_1e-16_ohm_m2": 9.67}, "ground_state": {"method": "r²SCAN", "program": "dft", "energy_above_hull_meV_per_atom": 19, "magnetic_order": "none"}, "notes_on_the_results": {"notes": ["The plasma frequency is 8.00 eV in the ab plane and 7.18 along c, with a root mean square of 7.74. On their own k-mesh, these sums have 0.28 states per eV and atom at the Fermi level.", "The resistivity times λ is 8.76 × 10⁻¹⁶ Ω m² in the ab plane and 9.67 along c, with a harmonic mean of 9.04.", "The remaining notes are on the crystal's structure and ground state.", "The crystal lies 19 meV per atom above another structure of this formula, one from the Materials Project in space group I4/mmm too but with its atoms arranged differently."]}, "run_times": {"this_property": ["r²SCAN single point with band energies, 2 runs (8 atoms, 512 k-points): 10 s (bands at 72 k-points) and 14 s (bands at 161 k-points) on 4 vCPUs (AMD EPYC).", "r²SCAN single point with band energies, 5 runs (8 atoms, 512 k-points): from 8 s (bands at 320 k-points) to 15 s (bands at 1,066 k-points) on 16 vCPUs (AMD EPYC), summing to 59 s.", "BoltzTraP2, band interpolation and Boltzmann transport, 4 runs (8 atoms, 5 bands): from 11 s (161 irreducible k-points) to 16 s (1,066 irreducible k-points) on 4 vCPUs (AMD EPYC), summing to 52 s.", "Together these used 21 vCPU-minutes."]}}